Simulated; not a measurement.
{"formula": "ScRhAu2", "space_group": "P4/mmm", "property": "surface energy and work function", "of": {"face": "(1 0 0)", "terminations": ["ScAu, with RhAu at 1.98 Å beneath it as cut", "RhAu, with ScAu at 1.98 Å beneath it as cut"]}, "method": {"name": "r²SCAN on a slab", "program": "dft", "known_error": "In our r²SCAN tests, work functions were 0.2 eV too low on average and up to 0.7 (37 faces of 16 crystals), and five elements' mean surface energies within 21% of measurement; compounds' are untested."}, "notes": ["The surface stress is rough: in our test on one face of a metal, it went from 0.8 to 1.9 N/m with the mesh and the thickness.", "The cut breaks 12.0 Au–Au (2.80 Å), 12.0 Rh–Au (2.89 Å), 12.0 Sc–Au (2.89 Å) and 12.0 Sc–Rh (2.80 Å) bonds per nm², for the two new faces together.", "The slab's two sides differ, so its energy and stress are their means, and any pair of numbers is in the order of the terminations.", "The slab is bare and stoichiometric. A learned potential (PET-OMat) chose its cut and starting positions, from which r²SCAN relaxed it, with its middle held. A reconstruction may have been missed, and no other thickness was tried.", "The values leave out spin–orbit coupling."], "structure": {"cell": {"a": 3.958, "c": 4.225}, "sites": [["Sc", "1a", 0, 0, 0], ["Rh", "1c", 0.5, 0.5, 0], ["Au", "2e", 0, 0.5, 0.5]], "relaxed_in": "r²SCAN", "starting_structure": "a calculated one from the Open Quantum Materials Database", "slab": {"atoms": 16, "thickness_A": 15.8, "surface_cell": {"a": 3.96, "b": 4.23, "gamma": 90.0}}}, "values": {"mean_surface_energy_J_per_m2": 1.74, "work_function_eV": [4.38, 4.85], "mean_tensile_surface_stress_averaged_over_directions_N_per_m": 2.2, "outer_atoms_move_out_from_slab_middle_A": [{"Sc": -0.05, "Au": 0.03}, {"Rh": -0.13, "Au": 0.05}]}, "ground_state": {"method": "r²SCAN", "program": "dft", "energy_above_hull_meV_per_atom": 0, "magnetic_order": "none"}, "notes_on_the_results": {"notes": ["Another cut of this face gives 1.78 J/m²."]}, "run_times": {"this_property": ["The learned potential PET-OMat, first guess at the structure, which DFT may not use (4 atoms): 12 s on 4 vCPUs (AMD EPYC).", "The learned potential PET-OMat, screening and relaxations of candidate slabs, 3 runs (at most 112 atoms): from 24 s (1 face) to 2.4 min (13 faces) on 16 vCPUs, summing to 3.3 min.", "r²SCAN relaxation in a fixed cell, 5 runs (cell with vacuum): from 20 s (16 atoms, 100 k-points, 4 steps) to 1.8 min (32 atoms, 49 k-points, 4 steps) on 16 vCPUs, summing to 4.2 min.", "r²SCAN single point, 5 runs: from 8 s (8 atoms, 1,700 k-points) to 74 s (32 atoms, 100 k-points, cell with vacuum) on 16 vCPUs, summing to 3.6 min.", "r²SCAN single point, 5 runs: from 25 s (4 atoms, 3,136 k-points) to 2.0 min (16 atoms, 196 k-points, cell with vacuum) on 4 vCPUs (Intel Xeon), summing to 5.1 min.", "Together these used 3.3 vCPU-hours.", "These runs were for 5 cuts of its faces together."]}}